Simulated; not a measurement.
{"formula": "CoAl3O6", "space_group": "R3", "property": "infrared spectrum", "method": {"name": "r²SCAN+U (U = 2.3 eV on Co), from the harmonic vibrations at Γ and the Born charges", "program": "dft", "known_error": "In our tests of r²SCAN on 200 measured infrared and Raman lines of 41 crystals, half of the frequencies were within 1.6% and nine in ten within 7%, soft ones worst, but no intensity was compared with a measurement."}, "notes": ["By symmetry, the optical modes are 9A + 9E, seen in both Raman and infrared spectra.", "Only a few kinds of bond are examined in naming a mode's motion, so it may also stretch others.", "The lines are at their harmonic, transverse frequencies. Stability away from Γ wasn't calculated. Intensities are areas, averaged over directions and for a mole of the formula as it's written. A relative one has the largest as 100. Brackets give the direction of the field that is absorbed. Only the main shares of the kinetic energy are given.", "The remaining notes are on the crystal's structure and ground state.", "In a compound of low-spin Fe, Co or Ni without moments, the gap in r²SCAN+U can be too wide as well as too narrow."], "structure": {"cell": {"a": 4.764, "c": 12.998}, "sites": [["Co", "3a", 0, 0, 0], ["Al", "3a", 0, 0, 0.199], ["Al", "3a", 0, 0, 0.4934], ["Al", "3a", 0, 0, 0.6947], ["O", "9b", 0.0267, 0.6692, 0.7626], ["O", "9b", 0.0315, 0.3612, 0.2616]], "relaxed_in": "r²SCAN+U (U = 2.3 eV on Co)", "starting_structure": "a calculated one, made by putting other elements into a structure from the Materials Project or the Crystallography Open Database and relaxing it with the learned potential PET-OMat"}, "values": {"infrared_active_lines": 18, "strongest_line_cm-1": 590, "its_intensity_km_per_mol": 3054, "total_intensity_km_per_mol": 7770, "highest_polar_longitudinal_frequency_cm-1": 844, "lines": [{"frequency_cm-1": 312, "symmetry": "A (∥ c)", "relative_intensity": 1, "raman_active": true, "kinetic_energy": "Al 73%, Co 24%"}, {"frequency_cm-1": 371, "symmetry": "E (⊥ c)", "relative_intensity": 7, "raman_active": true, "kinetic_energy": "Al 50%, Co 35%"}, {"frequency_cm-1": 378, "symmetry": "E (⊥ c)", "relative_intensity": 0, "raman_active": true, "kinetic_energy": "O 90%"}, {"frequency_cm-1": 393, "symmetry": "A (∥ c)", "relative_intensity": 8, "raman_active": true, "kinetic_energy": "Al 75%, Co 16%"}, {"frequency_cm-1": 413, "symmetry": "E (⊥ c)", "relative_intensity": 0, "raman_active": true, "kinetic_energy": "Al 75%"}, {"frequency_cm-1": 429, "symmetry": "A (∥ c)", "relative_intensity": 27, "raman_active": true, "kinetic_energy": "O 71%, Co 15%"}, {"frequency_cm-1": 445, "symmetry": "E (⊥ c)", "relative_intensity": 17, "raman_active": true, "kinetic_energy": "O 68%, Al 29%"}, {"frequency_cm-1": 491, "symmetry": "E (⊥ c)", "relative_intensity": 15, "raman_active": true, "kinetic_energy": "O 57%, Al 33%"}, {"frequency_cm-1": 527, "symmetry": "A (∥ c)", "relative_intensity": 5, "raman_active": true, "kinetic_energy": "O 85%"}, {"frequency_cm-1": 552, "symmetry": "A (∥ c)", "relative_intensity": 17, "raman_active": true, "kinetic_energy": "Al 60%, O 36%", "motion": "stretches Al–O"}, {"frequency_cm-1": 558, "symmetry": "E (⊥ c)", "relative_intensity": 4, "raman_active": true, "kinetic_energy": "O 58%, Al 40%"}, {"frequency_cm-1": 590, "symmetry": "E (⊥ c)", "relative_intensity": 100, "raman_active": true, "kinetic_energy": "O 75%, Al 15%", "motion": "stretches Al–O and Co–O"}, {"frequency_cm-1": 595, "symmetry": "A (∥ c)", "relative_intensity": 28, "raman_active": true, "kinetic_energy": "O 62%, Al 24%", "motion": "stretches Al–O and Co–O"}, {"frequency_cm-1": 635, "symmetry": "A (∥ c)", "relative_intensity": 0, "raman_active": true, "kinetic_energy": "O 96%", "motion": "stretches Al–O"}, {"frequency_cm-1": 654, "symmetry": "E (⊥ c)", "relative_intensity": 23, "raman_active": true, "kinetic_energy": "O 90%", "motion": "stretches Al–O"}, {"frequency_cm-1": 688, "symmetry": "A (∥ c)", "relative_intensity": 1, "raman_active": true, "kinetic_energy": "O 99%"}, {"frequency_cm-1": 732, "symmetry": "E (⊥ c)", "relative_intensity": 0, "raman_active": true, "kinetic_energy": "O 95%", "motion": "stretches Al–O"}, {"frequency_cm-1": 750, "symmetry": "A (∥ c)", "relative_intensity": 0, "raman_active": true, "kinetic_energy": "O 98%", "motion": "stretches Al–O"}]}, "ground_state": {"method": "r²SCAN+U", "program": "dft", "energy_above_hull_meV_per_atom": 23, "magnetic_order": "none"}, "notes_on_the_results": {"notes": ["The Born charges, as means over directions and each element's atoms, are 2.24 for Co, 3.11 for Al and −1.93 for O. A line's dipole needn't follow from the mean Born charges, since their principal values run from 2.34 to 3.56 for Al and from −2.51 to −1.34 for O."]}, "run_times": {"this_property": ["r²SCAN+U DFPT Γ-point phonons, permittivity and Born charges with their ground state (10 atoms, 100 k-points, further k-points of its own for the field's response): 19 s on 16 vCPUs (AMD EPYC)."]}}